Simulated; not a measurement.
{"material": "amorphous SiO₂/largely crystalline HfO₂ with an oxide layer of 50% Be and 50% P, at 3.6×10¹⁴ cations/cm²", "family": "thinner and thicker dipole layers between amorphous silica and largely crystalline hafnia", "design": {"dopant": "P", "codopant": "Be", "share": 50, "cations": 4}, "added_cations_1e14_per_cm2": {"Be": 1.81, "P": 1.81}, "method": "Learned potentials made this structure. NEP89 quenched the two films, and PET-MAD relaxed them, and then, with every mass set to 25 u, melted the middle of the stack at 5000 K, held it at 3200 K for 4.5 ps, cooled it to 1400 K in 9 ps and then to 100 K, and relaxed it. r²SCAN at 500 eV (PAW, Γ point, dipole correction) then relaxed it for up to 12 steps, towards 0.12 eV/Å. Atoms tagged 0 stayed where the potentials put them, and those tagged 2 moved as one body. The undoped stacks' and crystalline oxides' values were calculated beforehand in the DFT code, with the same PAW files. A threshold shift is the vacuum step of a blank, which is the same stack with a layer of HfO₂, less this stack's. In trials with P alone, at eight cations a cell, no chain of bonds joined the silica to the hafnia in 3 of 16 cells. The shift of such a cell is that of two separate faces with the oxide between them, and not of a bonded gate stack. The blank's layer has as many cations as this one. What HSE06 adds to the blank is taken from a blank with eight. No cell was tested for whether bonds still join the silica to the hafnia.", "check_against_measurements": "At this dose the method failed its check. With La, Al and Y, mean shifts from the blank were 0.165 V off, where predicting no shift gives 0.166, though the three came out in the measured order. From the stack with no layer, which wasn't the check's zero, they were 0.05 V off. The measured values were interpolated or scaled from other doses, and the other elements and quantities are unchecked at this one. No measured shift was compared for Be. No measured shift was compared for P.", "limits": "There is no silicon channel, gate metal or fixed charge, and the layer was put at the interface by hand. The potentials have no explicit long-range electrostatics. PET-MAD's energies favour large dipoles more than r²SCAN's do, so it probably exaggerates differences between layers. The slab's free faces can set its gap. The melt's height is fixed by an assumed volume for each oxide, which the added thickness mostly repeats.", "note": "This is one small glass. Its step scatters from glass to glass by 0.6 to 1.2 V, depending on the layer, so only the mean of many is a prediction. A state's shares are as the DFT code divides it among the atoms, and another division would give other shares.", "zero_of_the_shifts": "The blank only adds HfO₂ to HfO₂, which should shift nothing, yet its vacuum step lies 0.21 ± 0.05 V from that of the stack with no layer, for an unknown cause. So the zero of these shifts is unsure by about that much, and those from the blank were mostly more negative than the measured ones. This layer's mean shift is negative from the blank and positive from the stack with no layer, so the calculation doesn't show which way it moves a threshold.", "threshold_shift_of_all_cells_V": {"mean": -0.17, "standard_error": 0.089, "cells": 127, "mean_from_the_stack_with_no_layer": 0.041}, "r2SCAN": {"vacuum_step_hafnia_less_silica_eV": -0.259, "slab_gap_eV": 4.055, "highest_filled_state_shares": {"O": 0.96, "Si": 0.0, "Hf": 0.04, "Be": 0.0, "P": 0.0}, "lowest_empty_state_shares": {"O": 0.36, "Si": 0.01, "Hf": 0.61, "Be": 0.01, "P": 0.0}, "threshold_shift_V": -1.012, "largest_force_left_eV_per_angstrom": 0.071, "dopants": {"Be": {"effective_coordination_number": 2.96, "oxygen_bond_angstrom": 1.549, "share_of_its_oxygens_on_Si": 0.33, "share_of_its_oxygens_on_Hf": 0.67}, "P": {"effective_coordination_number": 3.91, "oxygen_bond_angstrom": 1.547, "share_of_its_oxygens_on_Si": 0.0, "share_of_its_oxygens_on_Hf": 0.88}}, "Si_O_Si_bridges": 43, "oxygens_on_one_Si": 10, "O_O_bonds": 0}, "structure_from_the_learned_potentials": {"cell_angstrom": [10.5, 10.5, 28.0], "elements": "O Si O O O Si Si Si Si O O Si O O O O Si O O O O O O Si O Si O O O O O Si O O O O Si O O Si O O Si O Si Si O O O Si Si Si Si O Si Si O Si O O O Si Si O O O O O O O O O O Hf O O O Hf Hf Hf O O O Hf O O O O Hf Hf Hf Hf O Hf Hf O O O O O Hf Hf O O O Hf Hf Hf O O O O O O O Hf O O O O O O O Hf O O Hf Hf Hf O O Hf O O O O Hf O O O O O O Hf O O O O O Be O Be O P P", "tags": "10011101111111000001100011010111011110101011100001010001110100000111000122221112212121111111212211222121222122221112111221121212211122112211221211111111111", "positions_angstrom": [[5.364, 8.808, 9.562], [4.524, 10.298, 6.01], [1.972, 4.996, 6.556], [3.227, 10.453, 9.953], [2.246, 4.353, 10.809], [4.626, 6.533, 12.991], [3.104, 3.962, 7.126], [10.284, 6.827, 12.515], [6.186, 7.8, 10.502], [1.202, 8.771, 10.159], [0.88, 7.755, 13.258], [2.083, 9.855, 10.953], [0.538, 1.796, 15.023], [7.338, 4.507, 11.038], [4.598, 0.019, 7.648], [3.506, 0.895, 5.347], [0.924, 6.164, 7.021], [7.426, 4.479, 6.403], [9.435, 8.549, 8.72], [6.875, 3.055, 17.296], [7.343, 8.716, 11.137], [1.912, 10.171, 6.952], [0.801, 6.593, 8.59], [9.848, 1.529, 6.354], [0.504, 5.347, 12.539], [8.368, 7.032, 14.952], [3.828, 8.836, 5.786], [6.141, 0.659, 10.896], [4.62, 3.964, 6.459], [4.208, 2.502, 10.208], [5.193, 7.39, 11.75], [0.099, 7.729, 9.568], [3.237, 8.404, 8.304], [7.306, 10.487, 16.859], [7.679, 5.625, 15.261], [8.469, 1.846, 15.046], [5.048, 1.736, 11.391], [7.57, 10.186, 7.603], [5.807, 2.846, 12.305], [2.565, 8.672, 6.83], [7.945, 0.088, 12.777], [9.697, 3.078, 6.761], [5.973, 4.385, 11.902], [3.054, 5.96, 12.854], [3.664, 10.273, 13.254], [2.15, 1.126, 6.23], [9.974, 0.565, 7.667], [9.91, 5.659, 6.637], [6.497, 2.114, 6.99], [3.657, 4.036, 10.065], [7.138, 0.727, 6.42], [7.547, 10.332, 11.228], [8.919, 4.444, 7.109], [8.658, 4.427, 8.728], [4.135, 9.626, 8.933], [7.274, 4.985, 9.478], [6.853, 6.573, 9.633], [1.996, 4.779, 12.34], [6.092, 4.233, 8.605], [2.991, 9.218, 12.192], [2.488, 2.455, 7.126], [8.942, 10.105, 8.486], [6.124, 3.7, 7.062], [1.508, 7.546, 6.347], [8.492, 1.073, 5.575], [8.94, 6.972, 13.42], [8.593, 0.185, 10.003], [9.961, 7.099, 10.937], [3.309, 4.565, 8.591], [6.03, 0.002, 5.474], [0.724, 1.404, 5.497], [5.709, 5.333, 13.194], [3.647, 2.66, 20.835], [5.397, 3.776, 21.116], [0.15, 5.186, 20.635], [5.391, 5.147, 22.585], [2.335, 0.289, 14.104], [3.133, 2.271, 18.077], [6.969, 1.397, 18.256], [7.15, 1.193, 22.226], [7.148, 10.437, 20.644], [4.88, 8.829, 16.644], [1.896, 10.397, 22.598], [6.854, 8.406, 17.612], [7.145, 7.91, 20.827], [1.398, 5.611, 15.526], [0.924, 2.595, 17.488], [1.011, 6.55, 18.117], [1.289, 1.788, 13.046], [1.164, 10.455, 15.83], [2.1, 7.123, 14.667], [7.68, 4.854, 17.082], [3.636, 5.187, 20.635], [10.386, 8.142, 17.666], [8.901, 3.775, 21.119], [8.894, 5.15, 22.586], [0.182, 10.218, 17.605], [4.904, 9.822, 14.127], [8.903, 10.398, 22.596], [5.398, 10.398, 22.599], [5.395, 9.028, 21.126], [3.896, 9.78, 18.172], [3.644, 10.436, 20.642], [2.286, 3.442, 13.173], [0.15, 2.66, 20.837], [3.641, 6.438, 22.22], [1.898, 3.778, 21.123], [0.695, 4.62, 17.171], [0.149, 10.438, 20.638], [0.144, 7.912, 20.83], [5.401, 2.34, 22.646], [1.89, 7.59, 22.65], [9.408, 4.834, 17.972], [5.584, 9.042, 19.01], [4.748, 3.951, 18.83], [3.649, 1.191, 22.226], [9.801, 3.894, 15.56], [2.232, 8.712, 18.812], [1.669, 8.52, 16.015], [1.9, 2.34, 22.653], [5.395, 7.588, 22.648], [9.488, 7.321, 16.125], [4.77, 4.88, 10.894], [7.142, 6.441, 22.215], [2.838, 0.593, 16.896], [7.14, 5.186, 20.631], [8.037, 10.341, 14.774], [8.896, 9.028, 21.122], [0.15, 1.189, 22.226], [6.76, 6.48, 17.7], [2.062, 1.398, 19.412], [0.159, 1.288, 18.868], [7.152, 2.661, 20.832], [8.891, 7.59, 22.647], [3.276, 4.182, 16.95], [8.706, 8.544, 18.645], [1.893, 9.028, 21.123], [3.643, 7.911, 20.836], [4.285, 7.341, 14.391], [7.317, 8.326, 15.204], [1.894, 5.148, 22.597], [8.899, 2.341, 22.653], [8.774, 1.807, 18.968], [0.144, 6.442, 22.22], [2.198, 4.229, 18.958], [9.952, 2.741, 13.194], [9.862, 9.918, 14.989], [3.941, 1.123, 12.402], [1.194, 0.591, 11.488], [4.959, 8.637, 15.113], [4.859, 1.146, 18.396], [2.347, 7.177, 18.54], [3.632, 6.349, 18.263], [3.581, 4.837, 18.358], [9.719, 2.648, 14.724]]}, "structure_after_r2SCAN": {"cell_angstrom": [10.5, 10.5, 28.0], "elements": "O Si O O O Si Si Si Si O O Si O O O O Si O O O O O O Si O Si O O O O O Si O O O O Si O O Si O O Si O Si Si O O O Si Si Si Si O Si Si O Si O O O Si Si O O O O O O O O O O Hf O O O Hf Hf Hf O O O Hf O O O O Hf Hf Hf Hf O Hf Hf O O O O O Hf Hf O O O Hf Hf Hf O O O O O O O Hf O O O O O O O Hf O O Hf Hf Hf O O Hf O O O O Hf O O O O O O Hf O O O O O Be O Be O P P", "tags": "10011101111111000001100011010111011110101011100001010001110100000111000122221112212121111111212211222121222122221112111221121212211122112211221211111111111", "positions_angstrom": [[5.367, 8.801, 9.53], [4.524, 10.298, 6.01], [1.972, 4.996, 6.556], [3.201, 10.44, 9.928], [2.248, 4.181, 10.792], [4.61, 6.491, 12.905], [3.104, 3.962, 7.126], [10.243, 6.741, 12.424], [6.2, 7.786, 10.45], [1.196, 8.711, 10.149], [0.83, 7.711, 13.115], [2.066, 9.808, 10.921], [0.47, 1.69, 14.844], [7.338, 4.526, 11.026], [4.598, 0.019, 7.648], [3.506, 0.895, 5.347], [0.924, 6.164, 7.021], [7.426, 4.479, 6.403], [9.435, 8.549, 8.72], [6.995, 2.894, 17.239], [7.369, 8.691, 11.064], [1.912, 10.171, 6.952], [0.801, 6.593, 8.59], [9.848, 1.529, 6.354], [0.496, 5.282, 12.42], [8.363, 6.896, 14.865], [3.828, 8.836, 5.786], [6.156, 0.61, 10.837], [4.62, 3.964, 6.459], [4.266, 2.453, 10.119], [5.215, 7.347, 11.683], [0.075, 7.708, 9.555], [3.237, 8.404, 8.304], [7.402, 10.374, 16.774], [7.678, 5.483, 15.163], [8.421, 1.794, 14.879], [5.081, 1.698, 11.326], [7.57, 10.186, 7.603], [5.834, 2.803, 12.243], [2.565, 8.672, 6.83], [7.95, 0.04, 12.73], [9.697, 3.078, 6.761], [5.972, 4.351, 11.877], [3.04, 5.938, 12.707], [3.664, 10.262, 13.186], [2.15, 1.126, 6.23], [9.974, 0.565, 7.667], [9.91, 5.659, 6.637], [6.497, 2.114, 6.99], [3.669, 3.97, 10.038], [7.138, 0.727, 6.42], [7.565, 10.303, 11.193], [8.919, 4.444, 7.109], [8.658, 4.427, 8.728], [4.135, 9.626, 8.933], [7.278, 4.986, 9.466], [6.859, 6.569, 9.567], [1.991, 4.717, 12.294], [6.092, 4.233, 8.605], [2.991, 9.182, 12.144], [2.488, 2.455, 7.126], [8.942, 10.105, 8.486], [6.124, 3.7, 7.062], [1.508, 7.546, 6.347], [8.492, 1.073, 5.575], [8.902, 6.839, 13.322], [8.617, 0.195, 9.988], [9.893, 7.027, 10.859], [3.309, 4.565, 8.591], [6.03, 0.002, 5.474], [0.724, 1.404, 5.497], [5.674, 5.29, 13.161], [3.759, 2.466, 20.616], [5.509, 3.582, 20.897], [0.262, 4.992, 20.415], [5.502, 4.953, 22.366], [2.333, 0.294, 14.002], [3.245, 2.136, 17.836], [7.077, 1.249, 18.217], [7.262, 0.999, 22.007], [7.26, 10.242, 20.425], [4.935, 8.721, 16.528], [2.008, 10.203, 22.379], [6.941, 8.261, 17.459], [7.256, 7.716, 20.608], [1.427, 5.539, 15.303], [1.02, 2.407, 17.247], [1.109, 6.389, 17.88], [1.283, 1.771, 12.933], [1.178, 10.436, 15.747], [2.079, 7.096, 14.506], [7.761, 4.704, 16.988], [3.747, 4.993, 20.415], [10.485, 8.015, 17.518], [9.013, 3.581, 20.9], [9.006, 4.956, 22.367], [0.252, 10.094, 17.502], [4.895, 9.787, 14.052], [9.014, 10.203, 22.377], [5.51, 10.204, 22.38], [5.507, 8.834, 20.907], [3.968, 9.684, 18.066], [3.756, 10.242, 20.423], [2.281, 3.423, 13.193], [0.262, 2.466, 20.618], [3.753, 6.244, 22.001], [2.01, 3.583, 20.904], [0.783, 4.476, 16.95], [0.261, 10.244, 20.419], [0.255, 7.718, 20.611], [5.513, 2.146, 22.426], [2.002, 7.396, 22.43], [9.52, 4.662, 17.816], [5.671, 8.91, 18.836], [4.817, 3.798, 18.574], [3.761, 0.997, 22.007], [9.814, 3.813, 15.388], [2.288, 8.546, 18.617], [1.626, 8.468, 15.852], [2.012, 2.146, 22.434], [5.507, 7.394, 22.429], [9.505, 7.185, 16.011], [4.761, 4.829, 10.868], [7.254, 6.246, 21.996], [2.954, 0.435, 16.7], [7.252, 4.992, 20.411], [8.046, 10.247, 14.733], [9.007, 8.834, 20.903], [0.261, 0.995, 22.007], [6.874, 6.344, 17.61], [2.213, 1.226, 19.178], [0.274, 1.176, 18.727], [7.263, 2.467, 20.613], [9.003, 7.396, 22.428], [3.296, 4.082, 16.74], [8.802, 8.42, 18.498], [2.005, 8.834, 20.904], [3.755, 7.717, 20.616], [4.26, 7.309, 14.28], [7.334, 8.203, 15.114], [2.006, 4.954, 22.377], [9.011, 2.147, 22.434], [8.905, 1.726, 18.837], [0.255, 6.248, 22.0], [2.268, 4.061, 18.758], [9.932, 2.695, 13.026], [9.858, 9.835, 14.932], [3.952, 1.1, 12.317], [1.163, 0.54, 11.417], [4.942, 8.581, 15.014], [4.959, 1.026, 18.23], [2.435, 7.027, 18.308], [3.721, 6.206, 18.078], [3.64, 4.697, 18.162], [9.675, 2.573, 14.55]]}, "run_times": ["melt and quench of 2 cells with the learned potential PET-MAD, 64 runs (155 atoms): 3,953 to 5,178 s each on 4 vCPUs (AMD EPYC).", "r²SCAN relaxation, 128 runs (155 atoms): 99 to 904 s each on 16 vCPUs (AMD EPYC, Intel Xeon).", "HSE06 single point, 3 runs (155 atoms): 358 to 512 s each on 16 vCPUs (AMD EPYC)."]}